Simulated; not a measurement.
{"formula": "AcFe2I8", "space_group": "Cm", "property": "magnetic ground state among collinear orders", "method": {"name": "r²SCAN+U+rVV10 (U = 2.5 eV on Fe)", "program": "dft", "known_error": "On oxides and halides with a U in our tests, it told rightly whether a magnet has a net moment or is an antiferromagnet in 158 of 184, missed measured ordered moments by 0.3 μB on average, and gave an order to 10 of 11 that really have none."}, "notes": ["The moments are spins alone, and a site's is that within a sphere whose radius is about 0.4 of its atom's shortest bond.", "A label such as Fe2 counts that element's sites, in the structure's order.", "The values with spin–orbit coupling rest on a further run, with no atom moved and the spins started along c. All the others leave it out.", "In our tests on five chlorides and bromides, the gap in r²SCAN with a U was up to 1.5 eV too narrow.", "With spin–orbit coupling a gap in r²SCAN+U+rVV10 is usually too narrow, so it needn't be nearer the real one than the gap without.", "With a U, an order of the d orbitals can distort a crystal far more than it really does."], "caution": "Some of these results are doubtful; see the notes after them.", "values": {"magnetic_order": "antiferromagnetic", "kind_of_order_is_decided_in_this_method": true, "net_moment_μB_per_formula_unit": 0.0, "site_moments_μB": {"Fe2": [3.8, -3.8], "Fe1": [3.55, -3.55], "I2": [0.1, -0.1], "I3": [0.17, -0.17], "I4": [0.04, -0.04], "I6": [0.1, -0.1]}, "with_spin_orbit": {"sizes_of_spin_moments_μB": {"Fe": {"from": 3.55, "to": 3.77}, "I": {"from": 0.02, "to": 0.16}}}, "without_it_on_the_same_k_points": {"sizes_of_spin_moments_μB": {"Fe": {"from": 3.55, "to": 3.8}, "I": {"from": 0.02, "to": 0.17}}}, "list_of_orders": [{"order": "the ground state's order (spins opposed in all of the Fe1–Fe2 pairs at 5.19 Å, none at 5.76 Å and none of the Fe2–Fe2 pairs at 7.21 Å)", "energy_meV_per_magnetic_atom": -10.5}, {"order": "spins opposed in none of the Fe1–Fe2 pairs at 5.19 Å, all at 5.76 Å and all of the Fe2–Fe2 pairs at 7.21 Å", "energy_meV_per_magnetic_atom": -8.8}, {"order": "spins opposed in all of the Fe1–Fe2 pairs at 5.19 Å, all at 5.76 Å and none of the Fe2–Fe2 pairs at 7.21 Å", "energy_meV_per_magnetic_atom": -8.4}, {"order": "parallel spins", "energy_meV_per_magnetic_atom": 0}]}, "structure": {"cell": {"a": 15.33, "b": 8.598, "c": 7.203, "beta": 93.9}, "sites": [["Fe", "2a", 0, 0, 0], ["Fe", "2a", 0.3636, 0, 0.2633], ["Ac", "2a", 0.1781, 0, 0.6505], ["I", "2a", 0.004, 0, 0.3737], ["I", "2a", 0.3683, 0, 0.9052], ["I", "2a", 0.5175, 0, 0.4012], ["I", "2a", 0.8415, 0, 0.8625], ["I", "4b", 0.094, 0.2531, 0.9085], ["I", "4b", 0.2783, 0.242, 0.3698]], "relaxed_in": "r²SCAN+U+rVV10 (U = 2.5 eV on Fe)", "starting_structure": "a calculated one from the Alexandria database"}, "ground_state": {"method": "r²SCAN+U+rVV10", "program": "dft", "energy_above_hull_meV_per_atom": 129}, "notes_on_the_results": {"notes": ["By their coarse meshes of k-points, the list's energies can be several meV off.", "The crystal's relaxation began in space group C2/m with 11 atoms in the primitive cell, and didn't keep that symmetry.", "Spins are opposed in all of the Fe1–Fe2 pairs at 5.20 Å and in none at 5.76 Å. The spins form alternating (010) layers, 4.3 Å apart.", "This is the lowest state found from 18 collinear starts. The list's distances and energies, per Fe, are from rougher runs with fewer k-points, on the structure relaxed from parallel spins. With the two compared states relaxed and with the full k-points, this state lies 10.9 meV per Fe below parallel spins. The list leaves out further states, from −6.9 up.", "The electrons with a U may settle in several states, and this is the lowest that a search found in this cell. The orbitals with a U have less symmetry than the starting structure, and the atoms were free to follow. A run that starts from free atoms' orbitals, with high parallel spins, ends instead in another insulating state. That lies 8 meV per atom above the lowest state that a search of the orbitals finds, with both on a starting guess that a learned potential had relaxed and DFT hadn't.", "The ground state's band edges weren't searched for again with spin–orbit coupling, so its gap with that may be too wide."]}}